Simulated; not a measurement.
{"formula": "CuZnGa", "space_group": "Pnma", "property": "optical response and colour of a metal", "method": {"name": "r²SCAN", "program": "dft", "known_error": "In our tests on 21 metals, its reflectance near 633 nm missed the measured one by 4 percentage points in the median, but by 19 to 28 in copper, TiN and AuAl₂, and in an earlier test by 38 in VN."}, "notes": ["The spectrum is that of independent particles, without local fields or spin–orbit coupling. The free electrons' damping isn't calculated, but taken as 0.1 eV. The transitions between bands are smeared by 0.1 eV, and their lifetimes, which would smooth peaks and dips, are left out.", "A reflectance is a flat surface's at normal incidence, and the colour is that of its mirror reflection in daylight. They and ε are means over polarisations. The film is free-standing and has that mean ε, and the sunlight is AM1.5G. The sphere is far smaller than the wavelength, and a value for a range is a mean over photon energy. The dip is the lowest clear local minimum from 390 to 750 nm, and its place is only rough.", "r²SCAN puts the filled d bands of Cu too high, so any transitions from them begin too low, in a true metal by some tenths of an eV.", "The lowest plasmon is taken as the first energy at which ε₁ rises through zero with an ε₂ under 2, or under 5 if that zero is sharp. The strongest peak of energy loss can lie far higher. Over 8 eV ε₁ often grazes zero, so the plasmon can be many eV wide, and another zero could have counted. Its energy hasn't been tested against measurement."], "values": {"unscreened_plasma_energy_of_free_electrons_eV": 7.35, "least_unscreened_plasma_energy_over_polarisations_eV": 6.68, "polarisation_of_plasmon_and_onset": "along b", "lowest_plasmon_eV": 13.92, "interband_onset_eV": null, "reflectance_percent": {"450 nm": 67, "550 nm": 64, "633 nm": 70, "650 nm": 71}, "permittivity_at_633_nm": {"ε1": -14, "ε2": 19}, "dip_in_reflectance": {"wavelength_nm": 520, "reflectance_percent": 63}, "interband_ε2": {"0.5 eV": 66, "0.75 eV": 45, "1 eV": 36, "1.25 eV": 24, "1.5 eV": 22, "2 eV": 17, "3 eV": 14, "5 eV": 5.2}, "plasmonic_quality_−ε1/ε2_at_633_nm": 0.76, "colour_CIELAB": {"L*": 84, "a*": 4, "b*": -1, "C*": 4}, "sunlight_absorbed_by_an_opaque_piece_percent": 26, "daylight_through_a_10_nm_film_percent": 22, "width_of_hyperbolic_range_eV": 0.0, "absorption_of_a_small_sphere_in_water_um2_per_um3": {"400 to 700 nm": 12, "700 to 1350 nm": 3.1}, "mean_interband_ε2_from_800_to_2500_nm": 36}, "structure": {"cell": {"a": 7.888, "b": 3.774, "c": 6.025}, "sites": [["Cu", "4c", 0.1085, 0.25, 0.0019], ["Zn", "4c", 0.3826, 0.25, 0.7957], ["Ga", "4c", 0.3691, 0.25, 0.2235]], "relaxed_in": "r²SCAN", "starting_structure": "a calculated one from the Alexandria database"}, "ground_state": {"method": "r²SCAN", "program": "dft", "energy_above_hull_meV_per_atom": 42, "magnetic_order": "none"}, "notes_on_the_results": {"notes": ["The free electrons' plasma energy is 7.35 eV (6.7 along a, 8.2 along b and 7.1 along c). The plasmon is given for light polarised along b, where the crystal conducts best. With the transitions between bands, the lowest plasmon lies at 13.92 eV, where that polarisation's ε₁ rises through zero and ε₂, with the free electrons' part, is 0.76.", "For light polarised along b, the ε₂ of the transitions between bands is already over 1 at 0.3 eV, the lowest energy that is looked at, so no onset is given. A clear window, in which it stays under 1 just above the plasmon, is looked for only where the plasmon lies under 5 eV.", "At 633 nm, depending on the polarisation, it reflects 69% along a, 74% along b and 67% along c, a contrast of 7 points.", "The absorption of a small sphere of it in water has no strong, clear peak between 0.5 and 5 eV, but rises to 96 μm² per μm³ by 5 eV. The sphere's plasmon needs ε₁ near −3.5 and a small ε₂."]}, "run_times": {"this_property": ["r²SCAN single point with independent-particle optics (12 atoms, 320 k-points, 160-point k-mesh for the optics, 147 bands, k·p interpolation between the k-points): 3.0 min on 4 vCPUs (AMD EPYC)."]}}